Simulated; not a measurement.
{"formula": "YAlO3", "space_group": "Pnma", "property": "point defect", "of": {"defect": "F on O's site", "site": ["O", "8d", 0.2066, 0.5443, 0.7063]}, "method": {"name": "HSE06 supercell at one k-point, with the atoms relaxed from where r²SCAN left them after a search in PBEsol, and corrected for its size, with r²SCAN's changes of energy in a larger supercell of 200 atoms", "program": "VASP 6.6.1, with our DFT code for the band gap and the permittivities, and pydefect 0.10.1 for the correction", "known_error": "Twenty donors' levels were 0.13 eV from measured ones on average, but the eight deeper than 0.1 eV were 0.3 off and the worst 1.2; those tests had no larger supercell and no relaxation in the hybrid."}, "notes": ["Only the nearest neighbours are listed, so longer bonds may be left out. An element's sites are numbered in the order in which the structure lists them.", "The remaining notes are on the crystal's structure and ground state.", "The gap in r²SCAN is typically 20 to 30% too narrow, by our tests."], "caution": "Some of these results are doubtful; see the notes after them.", "structure": {"cell": {"a": 5.326, "b": 7.378, "c": 5.18}, "sites": [["Y", "4c", 0.0528, 0.25, 0.4879], ["Al", "4a", 0, 0, 0], ["O", "4c", 0.4783, 0.25, 0.584], ["O", "8d", 0.2066, 0.5443, 0.7063]], "relaxed_in": "r²SCAN", "starting_structure": "a calculated one from the Materials Project"}, "values": {"host_band_gap_eV": 7.43, "stable_charges": null, "transition_levels": [{"charges": "+1/-1", "above_valence_band_eV": null, "below_conduction_band_eV": null}]}, "ground_state": {"method": "r²SCAN", "program": "our DFT code", "energy_above_hull_meV_per_atom": 0, "magnetic_order": "none"}, "notes_on_the_results": {"notes": ["Charges from +1 to −1 were calculated, in a supercell of 80 atoms whose images lie 10.4 Å apart. There, at one mean-value k-point, away from Γ, VASP relaxed 40 defect structures with PBEsol, and then, with r²SCAN, the best at each charge that the defect held. A relaxation stops, often at its first step in the second functional, once it is predicted to gain under 4 meV more in the first or 8 meV in the second, and that gain is counted. One that runs out of steps may have up to 50 meV left. The size correction (after Kumagai and Oba) uses a static permittivity of 16.2 to 17.6 by axis. Each of two sites of O had its own search through the charges. The numbers here are for the site O2, on which the defect costs least in r²SCAN, to within 0.05 eV, at a charge of 0.", "VASP then relaxed the perfect cell and four of the defect's structures in HSE06, on the same lattice. The perfect cell's atoms moved by up to 0.02 Å, which gained 0.04 eV, and the defect's structures were given the same moves beforehand. The valence-band top is the perfect cell's highest level, moved by r²SCAN's step from its k-point to the true top. The gap of 7.43 eV is HSE06's by our DFT code on r²SCAN's structure, plus the 0.07 eV by which relaxing widened it at the cell's k-point.", "With r²SCAN, VASP also relaxed the states that are stable or nearly so in a larger supercell, of 200 atoms whose images lie 13.8 Å apart, and corrected them likewise. That changed their energies by −0.04 eV at +1, −0.01 eV at 0 and −0.12 eV at −1. HSE06 wasn't run in that cell, and its energies at those charges are given the same changes.", "As the Fermi level rises through the gap, the defect's charge seems to go from +1 to −1. (+1/−1) isn't settled: at a charge of 0, the study in r²SCAN, with self-interaction taken out, traps its electron, and the hybrid binds it less than that study does, and by under 0.6 eV if at all, starting from a structure from that study. Whatever that state's energy, the charges +1 and −1 cross 6.75 eV above the valence-band top and 0.68 eV below the conduction-band bottom, so the donor level is at least that deep. The charge of −1 may not be stable at all, since the state at a charge of 0 may lie lower.", "Counting from the valence-band top, the study from r²SCAN's energies, in HSE06's gap of 7.36 eV on r²SCAN's structure, has (+1/0) at 6.50 eV; (0/−1) unsettled at 7.16 eV. That study's energy at a charge of 0 isn't plain r²SCAN's, whose self-interaction tends to spread a carrier. The trapped electron's energy is taken from its orbital, as calculated in the same structure without that carrier.", "At a charge of +1, it has 2 Al at 2.05 Å and 3 Y at 2.36 to 2.67 Å, where O had 2 Al at 1.92 Å and 3 Y at 2.28 to 2.59 Å. At a charge of −1, it has 1 Al at 1.83 Å, 2 Y at 2.16 to 2.21 Å and 1 O at 2.23 Å, where O had 2 Al at 1.92 Å and 3 Y at 2.28 to 2.59 Å (of which 1 Y is now 3.32 Å away and 1 Al is now 2.58 Å away), and lies 0.9 Å off the site.", "The defect's own relaxation in HSE06 gained 0.00 eV at +1 and 0.02 eV at −1. With self-interaction taken out, the study in r²SCAN traps an electron 0.86 eV from the conduction-band bottom, at a charge of 0. Methods can differ by half an eV or more on such a carrier, even on one structure.", "The levels on the other site are only for information, and are from r²SCAN's energies in the first supercell, counted from HSE06's valence-band top. On O1 it costs 0.02 eV more in mid-gap, and has (+1/0) at 6.62 eV; (0/−1) unsettled at 7.08 eV; (−1/−2) at 7.12 eV.", "These further numbers aren't settled. A state at a charge of 0 isn't counted, since a carrier is bound less than in r²SCAN with its self-interaction taken out. If it is counted, then by HSE06's own states, at +1, 0 and −1, the metastable (+1/0) lies 0.44 eV below the conduction-band bottom.", "HSE06 often makes so wide a gap too narrow, by a few tenths of an eV or, in the widest, by over 2 eV, so levels may lie further from one edge or both than is given, and one just inside the true gap may be missed."]}, "run_times": {"this_property": ["Our DFT code, r²SCAN single point (20 atoms, 54 k-points): 7 s on 4 vCPUs (Intel Xeon 6975P-C).", "Our DFT code, HSE06 single point with band energies (20 atoms, 24 k-points, bands at 6 k-points): 25 s on 16 vCPUs (Intel Xeon 6975P-C).", "Our DFT code, r²SCAN single point with band energies (20 atoms, 96 k-points, bands at 4 k-points): 18 s on 4 vCPUs (Intel Xeon Platinum 8488C).", "Our DFT code, r²SCAN DFPT Γ-point phonons, permittivity and Born charges with their ground state (20 atoms, 54 k-points, further k-points of its own for the field's response): 4 s on one H100 GPU.", "pydefect, finite-size charge corrections, 58 runs: 1 to 5 s each on 4 vCPUs, summing to 2.4 min.", "Its runs, timed or not, include those on the perfect crystal, and the semilocal search for the defect's structures."]}}